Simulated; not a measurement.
{"formula": "CdP4", "space_group": "P2_1/c", "property": "relaxed structure and ground state", "method": {"name": "vdW-DF3-opt2", "program": "VASP 6.6.1", "in_general": "The crystal is relaxed with density functional theory in VASP, a plane-wave PAW code, using vdW-DF3-opt2, a nonlocal van der Waals functional, with spin. DFT starts from a learned potential's guess (PET-MAD or PET-OMat) where that lies near the starting structure, and from the starting structure too where the guess goes far. A few collinear magnetic orders are tried wherever a moment survives, and the relaxation keeps the starting symmetry unless such an order lowers it. All this is at 0 K, for perfectly ordered crystals, without zero-point energy, spin–orbit coupling or a Hubbard U. VASP gives the energies, forces and stresses, and our own optimiser moves the atoms and the cell, with the stress corrected for the finite cutoff."}, "structure": {"cell": {"a": 5.268, "b": 5.157, "c": 7.655, "beta": 99.42}, "sites": [["Cd", "2a", 0, 0, 0], ["P", "4e", 0.2592, 0.2095, 0.7526], ["P", "4e", 0.3962, 0.606, 0.0985]], "relaxed_in": "vdW-DF3-opt2", "starting_structure": "a measured one from the Crystallography Open Database", "before_relaxation": {"space_group": "P2_1/c", "cell": {"a": 5.27, "b": 5.19, "c": 7.66, "beta": 99.47}, "sites": [["Cd", "2a", 0, 0, 0], ["P", "4e", 0.259, 0.205, 0.75], ["P", "4e", 0.398, 0.603, 0.097]]}}, "values": {"volume_Å3_per_atom": 20.52, "density_g_per_cm3": 3.82, "formation_energy_eV_per_atom": -0.078, "band_gap_eV": 0.29, "least_direct_gap_eV": 0.45, "magnetic_order": "none"}, "measured": ["Measured at an unlisted temperature: a = 5.270 Å, b = 5.190 Å, c = 7.660 Å and β = 99.47° (Krebs et al., Zeitschrift für anorganische und allgemeine Chemie 285, 15, 1956; COD 1537549). The relaxed volume is 0.7% smaller. In the measured cell, the relaxed fractional coordinates put every atom within 0.04 Å of its measured place."], "notes_on_the_results": {"notes": ["Relaxed CdP₄: space group P2_1/c, 10 atoms in the primitive cell, 20.52 Å³ per atom, 3.82 g/cm³", "Neighbours: Cd has 6 P (2 at 2.64, 2 at 2.73 and 2 at 2.92 Å) [CdP₆ octahedron, uneven bonds, angles 87 to 93°]. P1 has 2 P at 2.20 Å (106° apart) and 2 Cd at 2.64 and 2.73 Å. P2 has 3 P (2 at 2.20 and 1 at 2.28 Å) and 1 Cd at 2.92 Å.", "Formation energy: −0.078 eV per atom, from hcp Cd (space group P6_3/mmc) and black P (space group Cmce; measured enthalpies usually start from red P or else from white P, which lies higher).", "Magnetism: no moments survive from a start with parallel spins.", "Band gap (vdW-DF3-opt2): 0.29 eV, indirect, from Γ to a point near k = (0.11, 0, −0.19). At their nearest, the two edges' k-points lie 0.19 Å⁻¹ apart. The least direct gap is 0.45 eV, at a point near k = (0.04, 0, −0.01). Here k is in the reciprocal axes of the conventional cell."]}, "run_times": {"this_calculation": ["VASP, vdW-DF3-opt2 single point, 3 runs (10 atoms): from 50 s (24 k-points, spin-polarised, light settings) to 63 s (128 k-points) on 16 vCPUs, summing to 2.8 min.", "The learned potential PET-OMat, finite-difference Hessian to precondition DFT's relaxation (10 atoms): 13 s on 4 vCPUs (AMD EPYC).", "VASP, vdW-DF3-opt2 relaxation (10 atoms, 48 k-points, 5 steps): 2.9 min on 16 vCPUs (Intel Xeon).", "VASP, vdW-DF3-opt2 single point with band energies (10 atoms, 96 k-points, bands at 236 k-points): 3.5 min on 16 vCPUs (AMD EPYC).", "Together these used 2.5 vCPU-hours."]}}